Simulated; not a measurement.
{"fragment": "PO", "formula": "PO", "face": "Ru(0001)", "about": "Part of a network of reactions for the thermal atomic layer deposition of Ru on itself. The slab was cut from the crystal at rev-vdW-DF2's lattice (a = 2.711, c = 4.276 Å), and is 6.4 Å thick, with its lowest 50% of atoms held. In rev-vdW-DF2's tests of this slab with Cl, CO and an adatom, a finer k-mesh than the energies' moved an energy of adsorption by up to 0.01 eV (0.5%), a wider cell (where the site was the same) by 0.01 eV (0.6%), and more held layers by 0.07 eV (3.3%), where the percentages are of those energies' mean size.", "method": "Plane-wave PAW DFT. rev-vdW-DF2 made the structures and vibrations, from starts that learned potentials proposed, and r²SCAN+rVV10, optB88-vdW and RPBE are single points on those structures. optB88-vdW is close kin to rev-vdW-DF2, so their agreement shows little, and RPBE has no dispersion, so it binds large fragments too weakly. A star marks what is adsorbed. Each fragment is alone in its cell on a clean face, where a film that grows is crowded and rough. Energies are electronic, with no zero-point energy unless they say so. The slab is Ru64, with its lowest 32 atoms held, in a cell of 1.02 nm² by 22.5 Å, with a dipole correction. Its k-mesh is 2×2 shifted for structures and 3×3 shifted for energies, which are extrapolated from a Gaussian smearing of 0.2 eV. Each energy had a search for lower electronic states. rev-vdW-DF2's also tested for a magnet, and the other methods have spin only where it found one. Free molecules and solids were relaxed in rev-vdW-DF2 too, in cells and meshes of their own, and each method has one cutoff for them and the slab. Atoms count as bonded within 1.22 times the sum of their covalent radii plus 0.1 Å, and hollows of different stacking aren't told apart. Wavenumbers are with the slab held still, so by the reduced mass the stretch of a bond to one of its atoms is too low, by up to about half where that atom is much the lighter.", "search": "The learned potential PET-MAD relaxed 40 starts, which were made by docking it at random sites. It then tried 16 changes to the lowest. Another learned potential relaxed 48 more starts. DFT relaxed 3 of the proposed structures.", "known_errors": ["Against 9 binding energies of H, O and small molecules on Ru, Rh and Ir, derived from measurements, the mean absolute error was 0.33 eV (29% of the mean size) in rev-vdW-DF2, 0.49 (43%) in r²SCAN+rVV10, 0.33 (29%) in optB88-vdW and 0.29 (25%) in RPBE. In rev-vdW-DF2, all of them were too strong. RPBE's error is mostly that of NH₃ and two alkanes, which it binds too weakly or not at all. In rev-vdW-DF2, 7 differences between them of over 0.2 eV (0.61 on average) were 25% off, and 100% had the right sign. So rev-vdW-DF2 missed our pass mark (0.2 eV and 25%, with differences under 50% off and 85% right in sign). Trends between faces are barely tested. No measured case had a halogen, a precursor or a large ligand, or was on Mo or a compound.", "No measured case had B, Si, P, a bare cluster or a C–C scission, and the error in an energy of formation grows with each atom.", "A random 75 early fragments were searched again, about three times as hard and from another seed. In rev-vdW-DF2 that found a state over 0.1 eV lower (3% of a mean formation energy) in 6 of them, by at most 0.8 eV. The larger ones among them had had about 50 to 65 starts on PET-MAD, where later ones have 112."], "formation_energy_eV": {"reaction": "H2O(g) + PH3(g) → PO* + 2.5 H2(g)", "rev-vdW-DF2": -2.06, "r²SCAN+rVV10": -2.19, "optB88-vdW": -2.05, "RPBE": -1.51, "range": "0.68 eV, 35% of their mean size (0.14 eV without RPBE)", "signs": "agree"}, "in_rev-vdW-DF2": {"bonded": "P to 3 Ru", "bonds_to_the_slab_Å": {"P2–Ru(s)": [2.32, 2.32, 2.32]}, "own_bonds_Å": {"O1–P2": 1.49}, "bader_charge_e": -0.19, "bader_charges_e": {"O1": -1.28, "P2": 1.09}, "work_function_eV": {"clean": 5.3, "with_it": 6.03}, "d_band_centre_of_the_bonded_atoms_when_clean_eV": -1.46, "largest_move_of_a_slab_atom_Å": 0.1, "wavenumbers_cm-1": "118 120 206 206 284 1184", "poses_and_their_eV_above_it_on_the_structures_mesh": [["P to 3 Ru", 0.0], ["P to 3 Ru", 0.17], ["O to 1 Ru; P to 3 Ru", 0.23]], "structure_Å": "O1 0.00 0.00 3.18; P2 0.00 0.00 1.70; Ru(s) -1.42 -0.82 0.06; Ru(s) 1.42 -0.82 0.06; Ru(s) 0.00 1.65 0.06"}, "run_times": ["a search for a fragment's poses with the learned potential PET-MAD (66 atoms): 125 s on 16 vCPUs (AMD EPYC).", "relaxations with a learned potential, and not DFT (66 atoms): 3 s on one shared H100.", "rev-vdW-DF2 relaxation of a slab, 4 runs (64 to 66 atoms): 29 to 63 s each on 16 vCPUs (AMD EPYC).", "rev-vdW-DF2 single point on a slab, with a search for lower electronic states, 3 runs (64 to 66 atoms): 16 to 310 s each on 16 vCPUs (AMD EPYC).", "r²SCAN+rVV10 single point on a slab, with a search for lower electronic states, 2 runs (64 to 66 atoms): 130 to 176 s each on 16 vCPUs (AMD EPYC).", "optB88-vdW single point on a slab, with a search for lower electronic states, 2 runs (64 to 66 atoms): 32 to 52 s each on 16 vCPUs (AMD EPYC).", "RPBE single point on a slab, with a search for lower electronic states, 2 runs (64 to 66 atoms): 24 to 55 s each on 16 vCPUs (AMD EPYC).", "rev-vdW-DF2 force constants of an adsorbate by finite differences in the DFT code (66 atoms): 280 s on 16 vCPUs (AMD EPYC)."]}